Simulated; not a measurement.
{"material": "amorphous SiO₂/largely crystalline HfO₂ with an oxide layer of 75% V and 25% Nb", "family": "dipole layers between amorphous silica and largely crystalline hafnia", "design": {"dopant": "V", "codopant": "Nb", "share": 25}, "added_cations_1e14_per_cm2": {"Nb": 1.81, "V": 5.44}, "method": "Learned potentials made this structure. NEP89 quenched the two films, and PET-MAD relaxed them, and then, with every mass set to 25 u, melted the middle of the stack at 5000 K, held it at 3200 K for 4.5 ps, cooled it to 1400 K in 9 ps and then to 100 K, and relaxed it. r²SCAN at 500 eV (PAW, Γ point, dipole correction) then relaxed it for up to 12 steps, towards 0.12 eV/Å. Atoms tagged 0 stayed where the potentials put them, and those tagged 2 moved as one body. The undoped stacks' and crystalline oxides' values were calculated beforehand in the DFT code, with the same PAW files. A threshold shift is the vacuum step of a blank, which is the same stack with a layer of HfO₂, less this stack's.", "check_against_measurements": "This method missed its check: for six elements, differences between mean shifts were 0.32 V off, where 0.25 was allowed and predicting no change gives 0.44. That supports a large change's direction, and not its size. The other quantities are unchecked. No measured shift was compared for Nb. No measured shift was compared for V.", "limits": "There is no silicon channel, gate metal or fixed charge, and the layer was put at the interface by hand. The potentials have no explicit long-range electrostatics. PET-MAD's energies favour large dipoles more than r²SCAN's do, so it probably exaggerates differences between layers. The slab's free faces can set its gap. The melt's height is fixed by an assumed volume for each oxide, which the added thickness mostly repeats.", "note": "This is one small glass. Its step scatters from glass to glass by 0.6 to 1.2 V, depending on the layer, so only the mean of many is a prediction. A state's shares are as the DFT code divides it among the atoms, and another division would give other shares.", "zero_of_the_shifts": "The blank only adds HfO₂ to HfO₂, which should shift nothing, yet its vacuum step lies 0.26 ± 0.05 V from that of the stack with no layer, for an unknown cause. So the zero of these shifts is unsure by about that much, and those from the blank were mostly more negative than the measured ones.", "threshold_shift_of_all_cells_V": {"mean": -0.271, "standard_error": 0.072, "cells": 125, "mean_from_the_stack_with_no_layer": -0.012}, "r2SCAN": {"vacuum_step_hafnia_less_silica_eV": -0.251, "slab_gap_eV": 1.247, "highest_filled_state_shares": {"O": 0.95, "Si": 0.0, "Hf": 0.05, "V": 0.0, "Nb": 0.0}, "lowest_empty_state_shares": {"O": 0.3, "Si": 0.02, "Hf": 0.01, "V": 0.68, "Nb": 0.0}, "threshold_shift_V": -0.84, "largest_force_left_eV_per_angstrom": 0.08, "dopants": {"Nb": {"effective_coordination_number": 4.73, "oxygen_bond_angstrom": 1.923, "share_of_its_oxygens_on_Si": 0.09, "share_of_its_oxygens_on_Hf": 0.73}, "V": {"effective_coordination_number": 3.68, "oxygen_bond_angstrom": 1.714, "share_of_its_oxygens_on_Si": 0.28, "share_of_its_oxygens_on_Hf": 0.52}}, "Si_O_Si_bridges": 44, "oxygens_on_one_Si": 8, "O_O_bonds": 0}, "structure_from_the_learned_potentials": {"cell_angstrom": [10.5, 10.5, 30.0], "elements": "O O O Si O O Si Si O O O O O O Si O O Si Si O O O Si O O Si Si Si Si O O O Si Si O O O O O O O O O Si O Si O O O O O O Si Si Si O Si O Si O Si O O Si O Si Si O O O O O O O Hf Hf O O O Hf O O O Hf O Hf Hf O O O O Hf O Hf O O Hf O Hf O Hf O O Hf O Hf O O O O O O Hf O O O O Hf Hf Hf O O O O O Hf O Hf O O O Hf Hf Hf O O Hf O Hf O O O O O O V O O O O O O V Nb V O O O O V V O O O O V O O O O Nb O", "tags": "0101010001001100011110011111000000101000011100110011001110000000111100112121111221111222211111112111122221221222211122112221111212112112212211211111111111111111111111111111", "positions_angstrom": [[1.491, 1.993, 8.811], [3.72, 2.22, 10.254], [9.067, 2.102, 5.305], [5.82, 9.798, 10.892], [9.126, 8.83, 7.463], [1.481, 3.589, 13.94], [10.117, 4.784, 8.187], [3.852, 3.66, 6.474], [1.049, 8.034, 7.53], [4.758, 8.762, 10.266], [8.272, 7.332, 5.463], [5.706, 0.946, 8.032], [7.488, 2.099, 9.769], [0.32, 10.253, 8.513], [5.2, 6.271, 7.089], [8.322, 10.027, 5.268], [3.523, 3.583, 8.034], [0.668, 0.795, 9.659], [2.983, 4.083, 13.561], [2.411, 4.419, 10.16], [0.774, 8.018, 12.566], [2.605, 4.09, 5.562], [10.39, 8.672, 8.466], [2.829, 7.081, 10.274], [7.648, 5.471, 10.977], [8.527, 1.965, 11.021], [7.925, 9.975, 12.704], [9.162, 4.833, 11.151], [1.323, 4.971, 5.936], [8.034, 4.657, 5.659], [4.728, 7.453, 6.083], [4.507, 6.543, 8.536], [7.152, 0.854, 8.783], [3.943, 8.838, 6.379], [5.914, 3.211, 11.615], [4.949, 4.838, 6.384], [9.978, 4.767, 9.769], [9.481, 3.463, 7.483], [6.614, 1.457, 5.586], [8.233, 0.871, 7.564], [0.058, 4.29, 5.197], [6.967, 10.073, 9.745], [3.713, 2.826, 12.799], [3.877, 7.874, 9.241], [1.112, 4.947, 7.565], [1.286, 8.006, 5.917], [9.91, 1.519, 10.341], [1.132, 10.263, 10.913], [4.82, 10.1, 5.952], [6.773, 6.34, 7.35], [8.839, 3.375, 11.741], [10.308, 8.147, 9.994], [9.26, 3.594, 5.866], [5.319, 1.043, 6.442], [2.716, 3.048, 9.302], [8.252, 1.463, 16.146], [4.603, 2.169, 11.607], [9.29, 6.03, 7.548], [9.034, 8.709, 5.838], [0.013, 8.662, 5.189], [8.076, 6.075, 6.466], [2.578, 8.879, 5.529], [1.52, 6.485, 5.44], [8.101, 0.973, 5.942], [6.665, 9.131, 12.092], [3.136, 5.628, 10.979], [0.187, 8.986, 11.39], [8.79, 6.907, 14.13], [3.565, 8.89, 7.958], [4.25, 2.17, 6.046], [5.13, 0.638, 11.541], [7.932, 1.013, 12.157], [6.9, 5.363, 24.105], [9.891, 4.16, 19.695], [4.188, 5.6, 24.204], [4.362, 8.861, 20.421], [3.025, 6.679, 16.49], [7.237, 10.172, 20.492], [9.154, 4.576, 15.608], [4.304, 1.697, 24.244], [8.212, 0.248, 24.246], [2.414, 1.972, 18.617], [7.8, 3.932, 21.208], [9.002, 9.187, 20.329], [10.45, 6.775, 17.756], [6.969, 7.29, 23.418], [1.405, 3.556, 22.635], [5.266, 7.313, 24.637], [10.485, 3.48, 24.224], [0.005, 8.998, 18.77], [2.611, 8.964, 19.4], [3.834, 2.162, 20.025], [1.274, 0.278, 17.201], [1.31, 0.176, 19.368], [8.254, 1.397, 21.931], [5.584, 8.862, 18.627], [9.562, 9.07, 24.04], [2.533, 6.86, 21.2], [3.749, 5.379, 20.283], [9.293, 9.407, 12.073], [9.099, 2.486, 20.343], [8.028, 8.048, 24.811], [8.315, 6.173, 22.273], [9.178, 5.1, 23.798], [5.695, 1.947, 22.811], [6.38, 0.277, 18.655], [2.718, 2.106, 23.162], [4.898, 5.387, 22.39], [0.208, 10.166, 20.997], [2.333, 5.012, 23.641], [2.982, 10.489, 24.404], [8.487, 9.004, 22.329], [6.39, 3.868, 22.656], [3.821, 4.596, 14.876], [3.33, 9.411, 22.112], [2.71, 3.728, 20.988], [10.261, 6.76, 24.284], [4.177, 8.927, 23.874], [6.278, 6.98, 18.346], [9.674, 0.459, 17.079], [4.635, 3.647, 24.719], [5.496, 0.008, 24.364], [8.023, 3.287, 23.703], [10.102, 5.597, 12.191], [7.208, 5.242, 19.067], [8.846, 5.664, 20.39], [2.399, 0.963, 20.877], [9.389, 1.792, 23.581], [7.897, 7.051, 16.851], [0.21, 0.342, 24.191], [5.107, 6.96, 20.108], [7.477, 5.632, 15.412], [6.832, 0.107, 22.738], [1.332, 7.31, 19.424], [8.132, 7.515, 19.364], [2.881, 7.34, 24.1], [1.691, 0.21, 22.671], [1.712, 3.951, 16.806], [1.297, 6.818, 22.892], [5.802, 8.761, 22.471], [0.124, 2.128, 21.924], [0.075, 5.105, 22.232], [0.839, 8.786, 23.007], [4.845, 0.36, 20.144], [5.622, 6.545, 16.144], [6.234, 4.896, 11.862], [10.078, 1.305, 18.919], [4.738, 5.192, 18.106], [9.804, 8.997, 16.236], [6.065, 1.728, 14.452], [4.821, 5.576, 11.134], [5.19, 3.733, 20.256], [6.908, 0.696, 15.33], [0.449, 3.996, 15.496], [9.338, 8.002, 17.507], [5.997, 0.075, 16.635], [0.729, 6.01, 14.667], [0.231, 2.139, 15.958], [7.754, 9.946, 14.293], [1.953, 1.948, 16.885], [4.15, 5.596, 16.363], [3.179, 1.744, 15.936], [6.686, 4.129, 16.609], [2.337, 5.731, 18.963], [7.524, 2.238, 18.96], [10.337, 6.755, 13.494], [2.771, 5.364, 12.538], [6.52, 5.234, 13.486], [8.283, 9.872, 18.179], [10.303, 7.211, 20.714], [6.293, 3.621, 18.371], [5.084, 2.127, 18.279]]}, "structure_after_r2SCAN": {"cell_angstrom": [10.5, 10.5, 30.0], "elements": "O O O Si O O Si Si O O O O O O Si O O Si Si O O O Si O O Si Si Si Si O O O Si Si O O O O O O O O O Si O Si O O O O O O Si Si Si O Si O Si O Si O O Si O Si Si O O O O O O O Hf Hf O O O Hf O O O Hf O Hf Hf O O O O Hf O Hf O O Hf O Hf O Hf O O Hf O Hf O O O O O O Hf O O O O Hf Hf Hf O O O O O Hf O Hf O O O Hf Hf Hf O O Hf O Hf O O O O O O V O O O O O O V Nb V O O O O V V O O O O V O O O O Nb O", "tags": "0101010001001100011110011111000000101000011100110011001110000000111100112121111221111222211111112111122221221222211122112221111212112112212211211111111111111111111111111111", "positions_angstrom": [[1.491, 1.993, 8.811], [3.717, 2.188, 10.207], [9.067, 2.102, 5.305], [5.822, 9.777, 10.875], [9.126, 8.83, 7.463], [1.354, 3.608, 13.63], [10.117, 4.784, 8.187], [3.852, 3.66, 6.474], [1.049, 8.034, 7.53], [4.767, 8.727, 10.26], [8.272, 7.332, 5.463], [5.706, 0.946, 8.032], [7.51, 2.111, 9.734], [0.303, 10.26, 8.508], [5.2, 6.271, 7.089], [8.322, 10.027, 5.268], [3.523, 3.583, 8.034], [0.669, 0.803, 9.651], [2.893, 4.077, 13.427], [2.364, 4.406, 10.121], [0.812, 8.037, 12.536], [2.605, 4.09, 5.562], [10.39, 8.672, 8.466], [2.776, 7.094, 10.212], [7.627, 5.464, 10.831], [8.54, 1.99, 10.994], [7.946, 9.98, 12.654], [9.133, 4.85, 11.109], [1.323, 4.971, 5.936], [8.034, 4.657, 5.659], [4.728, 7.453, 6.083], [4.507, 6.543, 8.536], [7.152, 0.854, 8.783], [3.943, 8.838, 6.379], [5.881, 3.192, 11.496], [4.949, 4.838, 6.384], [9.992, 4.73, 9.758], [9.481, 3.463, 7.483], [6.614, 1.457, 5.586], [8.233, 0.871, 7.564], [0.058, 4.29, 5.197], [6.97, 10.066, 9.728], [3.657, 2.828, 12.699], [3.868, 7.872, 9.23], [1.112, 4.947, 7.565], [1.286, 8.006, 5.917], [9.938, 1.558, 10.343], [1.15, 10.271, 10.887], [4.82, 10.1, 5.952], [6.773, 6.34, 7.35], [8.798, 3.403, 11.73], [10.32, 8.145, 9.985], [9.26, 3.594, 5.866], [5.319, 1.043, 6.442], [2.708, 3.035, 9.291], [8.029, 1.608, 15.951], [4.586, 2.137, 11.575], [9.29, 6.03, 7.548], [9.034, 8.709, 5.838], [0.013, 8.662, 5.189], [8.076, 6.075, 6.466], [2.578, 8.879, 5.529], [1.52, 6.485, 5.44], [8.101, 0.973, 5.942], [6.684, 9.125, 12.068], [3.092, 5.635, 10.899], [0.215, 8.994, 11.372], [8.702, 6.965, 13.944], [3.565, 8.89, 7.958], [4.25, 2.17, 6.046], [5.105, 0.606, 11.496], [7.94, 1.007, 12.088], [6.73, 5.38, 23.7], [9.765, 4.126, 19.278], [4.018, 5.617, 23.8], [4.227, 8.893, 20.054], [2.915, 6.763, 16.245], [7.095, 10.164, 20.079], [8.96, 4.494, 15.223], [4.135, 1.714, 23.839], [8.042, 0.266, 23.842], [2.306, 1.884, 18.181], [7.706, 3.915, 20.822], [8.861, 9.189, 19.964], [10.317, 6.706, 17.449], [6.8, 7.308, 23.013], [1.236, 3.573, 22.23], [5.097, 7.33, 24.233], [10.316, 3.498, 23.819], [-0.141, 8.98, 18.398], [2.482, 8.969, 19.001], [3.665, 2.175, 19.651], [1.104, 0.204, 16.786], [1.182, 0.153, 18.952], [8.098, 1.388, 21.53], [5.443, 8.895, 18.248], [9.393, 9.088, 23.635], [2.405, 6.88, 20.817], [3.626, 5.401, 19.937], [9.31, 9.409, 12.036], [8.995, 2.46, 19.955], [7.859, 8.066, 24.406], [8.145, 6.19, 21.869], [9.008, 5.117, 23.393], [5.526, 1.964, 22.406], [6.236, 0.3, 18.294], [2.549, 2.124, 22.758], [4.729, 5.404, 21.985], [0.055, 10.207, 20.585], [2.164, 5.03, 23.237], [2.813, 10.506, 23.999], [8.318, 9.021, 21.924], [6.22, 3.886, 22.251], [3.679, 4.549, 14.77], [3.158, 9.431, 21.708], [2.564, 3.737, 20.583], [10.092, 6.777, 23.879], [4.008, 8.944, 23.469], [6.174, 7.03, 18.032], [9.496, 0.412, 16.662], [4.466, 3.665, 24.314], [5.326, 0.025, 23.959], [7.853, 3.304, 23.298], [10.066, 5.652, 12.113], [7.059, 5.284, 18.757], [8.756, 5.639, 20.026], [2.242, 0.974, 20.465], [9.22, 1.809, 23.176], [7.792, 7.038, 16.553], [0.041, 0.36, 23.787], [4.98, 7.002, 19.756], [7.336, 5.64, 15.166], [6.662, 0.124, 22.334], [1.225, 7.302, 19.059], [8.034, 7.528, 19.006], [2.712, 7.358, 23.695], [1.522, 0.228, 22.266], [1.41, 3.808, 16.521], [1.128, 6.835, 22.488], [5.633, 8.778, 22.066], [-0.023, 2.13, 21.529], [-0.11, 5.106, 21.805], [0.67, 8.804, 22.602], [4.717, 0.395, 19.788], [5.497, 6.61, 15.87], [6.182, 4.879, 11.668], [9.931, 1.281, 18.467], [4.591, 5.212, 17.828], [9.743, 8.902, 15.878], [5.958, 1.759, 14.047], [4.775, 5.545, 10.941], [5.082, 3.729, 19.95], [6.756, 0.817, 15.075], [0.227, 3.874, 15.152], [9.252, 7.963, 17.179], [5.747, 0.17, 16.27], [0.613, 5.99, 14.58], [0.059, 1.995, 15.452], [7.776, 10.027, 14.24], [1.765, 1.864, 16.472], [4.034, 5.666, 16.142], [2.965, 1.718, 15.475], [6.549, 4.174, 16.342], [2.208, 5.716, 18.601], [7.379, 2.21, 18.626], [10.283, 6.809, 13.426], [2.784, 5.412, 12.46], [6.371, 5.259, 13.275], [8.112, 9.859, 17.73], [10.207, 7.216, 20.368], [6.187, 3.626, 18.11], [4.934, 2.191, 17.934]]}, "run_times": ["melt and quench of 2 cells with the learned potential PET-MAD, 64 runs (172 atoms): 3,737 to 7,446 s each on 4 vCPUs (AMD EPYC, Intel Xeon).", "r²SCAN relaxation, 128 runs (172 atoms): 113 to 1,363 s each on 16 vCPUs (AMD EPYC, Intel Xeon).", "HSE06 single point, 4 runs (172 atoms): 660 to 1,230 s each on 16 vCPUs (AMD EPYC, Intel Xeon)."]}